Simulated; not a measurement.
{"formula": "ZrV4Mn5", "space_group": "P4/mmm", "property": "magnetic moments under pressure", "method": {"name": "r²SCAN, from cells of slightly less and more volume with the shape and atoms relaxed, at 0 K", "program": "dft", "known_error": "In our tests of r²SCAN on three strongly magnetic metals, the net moment's fall with pressure was within 12% of the measured one in two of them, but three times too small in YFe₂, and in 29 crystals whose d ln m/d ln V was 1 or more, another meta-GGA found no magnetic order in half, and typically differed by a factor of two in the rest."}, "notes": ["r²SCAN can give V, Cr or Mn moments that are too large, or that the real metal lacks, and may then make it far too soft. In one test, on ten metals in which a third or more of the atoms were of those elements and had at least 1 μB, three bulk moduli were 24 to 43% below the measured ones, and the rest within 18%.", "The remaining notes are on the crystal's structure and ground state.", "r²SCAN can give a metal moments that are too large, or that the real one lacks, and can choose the wrong order.", "r²SCAN's large moments on V or Mn made several metals' volumes over 5% too large in our tests."], "caution": "Some of these results are doubtful; see the notes after them.", "values": {"log_moment_slope_with_log_volume": 1.51, "hydrostatic_bulk_modulus_GPa": 80.5}, "structure": {"cell": {"a": 3.022, "c": 15.847}, "sites": [["Zr", "1a", 0, 0, 0], ["V", "2g", 0, 0, 0.2165], ["V", "2g", 0, 0, 0.406], ["Mn", "1d", 0.5, 0.5, 0.5], ["Mn", "2h", 0.5, 0.5, 0.1293], ["Mn", "2h", 0.5, 0.5, 0.313]], "relaxed_in": "r²SCAN", "starting_structure": "a guess, made by putting other elements into a known structure and scaling its cell"}, "ground_state": {"method": "r²SCAN", "program": "dft", "energy_above_hull_meV_per_atom": 17, "magnetic_order": "ferrimagnetic"}, "notes_on_the_results": {"notes": ["With 2% less and more volume (steps of 0.02 in ln V), and the shape and atoms relaxed, in the same magnetic order, the pressure changes by +1.66 and −1.56 GPa, which is a bulk modulus of 80.5 GPa. Each 1% of volume changes a by 0.38% and c by 0.24%.", "The integral of the spin density's size, which is 2.66 μB per atom, changes by −3.11% when squeezed and by +2.94% when stretched, so d ln m/d ln V is 1.51. The net moment changes by −0.135 and +0.108 μB per formula unit.", "Its elastic constants give a hydrostatic bulk modulus of 86.2 GPa instead, so the modulus and any slopes are rough."]}, "run_times": {"this_property": ["r²SCAN relaxation in a fixed cell, 5 runs (10 atoms, 576 k-points, spin-polarised): from 15 s to 46 s (both of those: 3 steps) on 16 vCPUs, summing to 2.6 min."]}}